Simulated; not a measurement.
{"formula": "C14H22Cl4N4", "space_group": "P-1", "property": "spin–orbit splittings at the band edges", "method": {"name": "r²SCAN with spin–orbit coupling", "program": "dft", "known_error": "In our tests on 11 semiconductors with no atom heavier than tellurium, r²SCAN's split-off energies were typically 5% under the measured ones (in Carrier and Wei, arXiv:cond-mat/0403409), while its gaps are usually too narrow, and its spin splittings have had only one test against measurement (Sakano et al., arXiv:1205.3005)."}, "notes": ["The bands, and so the gap, were made self-consistent with spin–orbit coupling, with no atom moved.", "The crystal has an inversion, which with time reversal keeps every level twofold, so no band's spins are split.", "Coordinates of k are in the reciprocal axes of the conventional cell.", "The remaining notes are on the crystal's structure and ground state.", "In a crystal of molecules, the gap in r²SCAN+rVV10 was typically 35 to 45% narrower than by G₀W₀ in our tests."], "structure": {"cell": {"a": 5.211, "b": 8.979, "c": 10.587, "alpha": 64.58, "beta": 79.96, "gamma": 85.9}, "sites": [["C", "2i", 0.015, 0.2693, 0.2165], ["C", "2i", 0.0251, 0.5259, 0.4205], ["C", "2i", 0.0715, 0.4151, 0.2409], ["C", "2i", 0.0911, 0.991, 0.2409], ["C", "2i", 0.0991, 0.9889, 0.8412], ["C", "2i", 0.1472, 0.1197, 0.2712], ["C", "2i", 0.1704, 0.7167, 0.8665], ["H", "2i", 0.0503, 0.4805, 0.8136], ["H", "2i", 0.1245, 0.3886, 0.6307], ["H", "2i", 0.1695, 0.6794, 0.5622], ["H", "2i", 0.1594, 0.2963, 0.4451], ["H", "2i", 0.1618, 0.0845, 0.8663], ["H", "2i", 0.1983, 0.8766, 0.2795], ["H", "2i", 0.2184, 0.5814, 0.3728], ["H", "2i", 0.2811, 0.6049, 0.9138], ["H", "2i", 0.2759, 0.4531, 0.2046], ["H", "2i", 0.2945, 0.1027, 0.3375], ["H", "2i", 0.3588, 0.822, 0.961], ["N", "2i", 0.0152, 0.3773, 0.3944], ["N", "2i", 0.2218, 0.8441, 0.8923], ["Cl", "2i", 0.4201, 0.2903, 0.8903], ["Cl", "2i", 0.4887, 0.2063, 0.5188]], "relaxed_in": "r²SCAN+rVV10", "starting_structure": "a measured one from the Crystallography Open Database"}, "values": {"r²SCAN_gap_without_the_coupling_eV": 3.08, "r²SCAN_gap_with_the_coupling_eV": 3.08, "valence_top_at": "near k = (0.25, 0, 0)", "conduction_bottom_at": "zone-boundary point k = (0.5, 0, 0)", "valence_spin_splitting_meV": 0, "valence_spin_splitting_coefficient_α_eV_Å": 0, "conduction_spin_splitting_meV": 0, "conduction_spin_splitting_coefficient_α_eV_Å": 0}, "ground_state": {"method": "r²SCAN+rVV10", "program": "dft", "energy_above_hull_meV_per_atom": 185, "magnetic_order": "none"}, "notes_on_the_results": {"notes": ["Without the coupling, neither edge is a threefold level that lies clear of the other bands, so no split-off energy is given.", "The remaining notes are on the crystal's structure and ground state.", "Its volume ends 5% smaller than in the measured structure from which it began. The calculation leaves out thermal and zero-point expansion."]}, "run_times": {"this_property": ["r²SCAN single point, 2 runs (44 atoms): 7 s (24 k-points) and 15 s (96 k-points) on 16 vCPUs (AMD EPYC).", "r²SCAN single point with band energies, 2 runs (44 atoms, 24 k-points): 12 s (bands at 45 k-points) and 13 s (bands at 70 k-points) on 16 vCPUs (AMD EPYC).", "r²SCAN+SOC single point with band energies (44 atoms, 24 k-points, with a search for the band edges over many further k-points): 22 s on 16 vCPUs (AMD EPYC).", "Together these used 18 vCPU-minutes."]}}